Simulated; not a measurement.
{"formula": "Ba2SmOsO6", "space_group": "Fm-3m", "property": "infrared spectrum", "method": {"name": "r²SCAN, from the harmonic vibrations at Γ and the Born charges, with those charges from Berry phases, and with the electronic permittivity in HSE06", "program": "our DFT code", "known_error": "In our tests of r²SCAN on 200 measured infrared and Raman lines of 41 crystals, half of the frequencies were within 1.6% and nine in ten within 7%, soft ones worst, but no intensity was compared with a measurement; none of those tests used our PAW files with 4f in the core or was on a magnet."}, "notes": ["In our tests HSE06's electronic permittivity was 5% below the measured one in MnO, and 7 to 25% below PBEsol+U's in four oxides.", "By symmetry, the optical modes are A1g + Eg + 2T2g, seen in Raman spectra alone; 4T1u, seen in infrared spectra alone; and T1g + T2u, seen in neither.", "Only a few kinds of bond are examined in naming a mode's motion, so it may also stretch others.", "The magnetic order has less symmetry than the atoms, and the modes are averaged over its domains, so any splitting that it causes is left out.", "The lines are at their harmonic, transverse frequencies, and a negative one is imaginary. Stability away from Γ wasn't calculated. Intensities are areas, averaged over directions and for a mole of the formula as it's written. A relative one has the largest as 100, and is null where symmetry forbids the line. Only the main shares of the kinetic energy are given.", "The values leave out spin–orbit coupling.", "The remaining notes are on the crystal's structure and ground state.", "Sm is calculated as trivalent, with its 4f electrons held in the core, so their moment and levels are left out. Its PAW file is pslibrary's, regenerated with an added f projector that was set by agreement with VASP.", "Sm's empty 4f level may really lie below the conduction band, and narrow the gap.", "The ground state's values with spin–orbit coupling are our DFT code's without it, plus the changes that VASP finds in r²SCAN, since our DFT code can't add it with our PAW files that hold 4f electrons in the core.", "The magnetic orders were compared without spin–orbit coupling, which is strong on Os, and can change which is lowest.", "r²SCAN can choose the wrong magnetic order, or give one to a crystal that really has none."], "caution": "Some of these results are doubtful; see the notes after them.", "values": {"infrared_active_lines": 4, "strongest_line_cm-1": null, "as_calculated_for_the_unstable_structure": {"strongest_line_cm-1": 560, "its_intensity_km_per_mol": 6866, "total_intensity_km_per_mol": 11737, "highest_polar_longitudinal_frequency_cm-1": 724, "lines": [{"frequency_cm-1": -48, "symmetry": "T1g", "relative_intensity": null, "raman_active": false, "kinetic_energy": "O 100%", "motion": "turns OsO₆ groups"}, {"frequency_cm-1": 91, "symmetry": "T1u", "relative_intensity": 12, "raman_active": false, "kinetic_energy": "Ba 60%, Os 20%"}, {"frequency_cm-1": 92, "symmetry": "T2g", "relative_intensity": null, "raman_active": true, "kinetic_energy": "Ba 99%"}, {"frequency_cm-1": 190, "symmetry": "T1u", "relative_intensity": 21, "raman_active": false, "kinetic_energy": "Sm 70%, O 16%"}, {"frequency_cm-1": 251, "symmetry": "T2u", "relative_intensity": null, "raman_active": false, "kinetic_energy": "O 100%", "motion": "bends OsO₆ groups"}, {"frequency_cm-1": 312, "symmetry": "T1u", "relative_intensity": 38, "raman_active": false, "kinetic_energy": "O 62%, Os 36%", "motion": "bends OsO₆ groups"}, {"frequency_cm-1": 346, "symmetry": "T2g", "relative_intensity": null, "raman_active": true, "kinetic_energy": "O 99%", "motion": "bends OsO₆ groups"}, {"frequency_cm-1": 560, "symmetry": "T1u", "relative_intensity": 100, "raman_active": false, "kinetic_energy": "O 95%", "motion": "stretches Os–O antisymmetrically"}, {"frequency_cm-1": 630, "symmetry": "Eg", "relative_intensity": null, "raman_active": true, "kinetic_energy": "O 100%", "motion": "stretches Os–O antisymmetrically"}, {"frequency_cm-1": 801, "symmetry": "A1g", "relative_intensity": null, "raman_active": true, "kinetic_energy": "O 100%", "motion": "stretches Os–O symmetrically"}]}}, "structure": {"cell": {"a": 8.473}, "sites": [["Ba", "8c", 0.25, 0.25, 0.25], ["Sm", "4a", 0, 0, 0], ["Os", "4b", 0.5, 0.5, 0.5], ["O", "24e", 0.2685, 0, 0]], "relaxed_in": "r²SCAN", "starting_structure": "a calculated one from the Materials Project"}, "ground_state": {"method": "r²SCAN", "program": "our DFT code", "energy_above_hull_meV_per_atom": 0, "magnetic_order_without_4f_moments": "antiferromagnetic"}, "notes_on_the_results": {"notes": ["No line or strength counts as a value, since the structure is unstable.", "The Born charges, as means over directions and each element's atoms, are 2.73 for Ba, 5.31 for Sm, 5.67 for Os and −2.74 for O. A line's dipole needn't follow from the mean Born charges, since their principal values run from −4.72 to −1.75 for O. A flat surface's strongest phonon polariton, at which the permittivity is −1, lies at 695 cm⁻¹.", "An imaginary frequency means that in r²SCAN the crystal would distort along that vibration. Moving the atoms along the vibration at 48i cm⁻¹ would lower the space group to I4/m, R-3 or C2/m, or further, depending on how its components are combined.", "The remaining notes are on the crystal's structure and ground state.", "Without a U, the gap in r²SCAN of a compound with moments on an open d shell can be several times too narrow."]}, "run_times": {"this_property": ["Our DFT code, r²SCAN finite-difference Γ-point phonons with their ground state (20 atoms, 72 k-points, spin-polarised): 8.6 min on 16 vCPUs (AMD EPYC).", "Our DFT code, r²SCAN single point with Berry-phase polarisation, 13 runs (20 atoms, 245 k-points, spin-polarised): 11 to 83 s each on 16 vCPUs (AMD EPYC), summing to 7.0 min.", "Our DFT code, HSE06 single point (20 atoms, 36 k-points, spin-polarised): 4.1 min on 16 vCPUs (AMD EPYC).", "Our DFT code, HSE06 DFPT permittivity and Born charges with their ground state (20 atoms, 36 k-points, 144-point k-mesh for the field's response in a reduced basis, 2×2×2 k-mesh for the exact exchange in that response, spin-polarised): 66 min on 32 vCPUs (AMD EPYC).", "Together these used 40 vCPU-hours."]}}